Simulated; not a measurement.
{"material": "amorphous Hf₅₄Nb₂₄Zr₂₂ oxide", "nominal_atomic_percent": {"Hf": 17.31, "Nb": 7.69, "O": 67.95, "Zr": 7.05}, "how_its_cells_were_made": "The learned potential PET-MAD-S 1.6 cooled 6 melts of about 102 atoms (starting temperature 3900 to 4400 K) at 85 to 270 K/ps, with its pressure corrected to DFT's, to 45% of their starting temperature, and then to 300 K in a few ps. VASP, in r²SCAN+rVV10 without spin, then relaxed each glass's atoms and volume at 0 K. Springs kept the hot anions from pairing. So fast a quench leaves more disorder than a real glass has, and the composition may really crystallise or unmix.", "cell": "Number 3 of 6. One cell's values scatter about the glass's.", "atoms_in_the_cell": {"Hf": 17, "Nb": 8, "O": 68, "Zr": 7}, "structure": {"method": "A learned potential's quench, last relaxed in r²SCAN+rVV10 by our DFT code.", "cubic_cell_side_angstrom": 10.791, "positions_angstrom": {"Hf": [[2.1, 1.28, 8.57], [9.63, 6.51, 6.07], [5.23, 1.98, 9.87], [9.16, 9.39, 1.11], [8.04, 6.48, 2.54], [8.91, 7.13, 9.6], [3.61, 2.84, 6.29], [6.62, 6.79, 7.52], [8.32, 1.61, 9.41], [6.32, 9.18, 9.8], [0.82, 9.08, 8.73], [3.77, 9.44, 6.46], [3.41, 7.43, 9.48], [8.89, 9.6, 6.74], [7.01, 3.89, 4.61], [1.9, 2.71, 2.87], [10.01, 3.41, 6.59]], "Nb": [[2.98, 10.15, 0.3], [6.8, 8.83, 4.26], [1.65, 9.87, 3.0], [10.32, 4.32, 0.5], [1.17, 0.84, 5.66], [6.67, 4.85, 10.3], [0.65, 6.25, 3.47], [6.69, 1.21, 6.61]], "O": [[6.11, 5.09, 8.57], [8.75, 4.72, 5.65], [3.66, 2.79, 8.45], [1.26, 0.0, 9.98], [4.49, 8.99, 10.62], [2.85, 9.35, 8.19], [5.46, 10.62, 6.81], [0.27, 10.02, 1.6], [7.19, 2.0, 3.45], [0.67, 0.06, 7.49], [10.2, 10.52, 5.38], [3.23, 5.48, 8.56], [3.42, 6.41, 3.2], [2.16, 0.91, 1.52], [2.97, 3.77, 1.55], [6.33, 7.07, 3.53], [0.8, 6.7, 5.31], [1.56, 7.23, 8.51], [3.05, 0.75, 6.7], [8.82, 0.42, 2.28], [5.2, 1.37, 1.02], [3.34, 4.78, 5.9], [2.63, 2.14, 4.66], [1.34, 4.53, 3.66], [0.14, 5.13, 7.1], [5.36, 8.29, 5.5], [10.14, 8.63, 10.06], [9.57, 6.6, 3.99], [5.1, 7.96, 8.3], [7.12, 2.94, 10.46], [7.99, 7.93, 5.86], [1.51, 2.54, 10.06], [9.61, 2.61, 10.74], [6.47, 2.25, 8.13], [6.51, 0.36, 9.65], [5.82, 10.11, 3.34], [7.67, 10.51, 5.21], [8.3, 8.65, 3.08], [10.61, 2.27, 5.03], [7.15, 9.63, 0.8], [0.78, 0.76, 3.59], [7.95, 4.59, 3.07], [8.77, 7.4, 0.89], [8.55, 6.2, 7.84], [1.09, 8.06, 2.99], [3.19, 7.43, 6.14], [5.21, 4.54, 3.7], [3.5, 6.13, 0.22], [8.26, 0.46, 7.64], [4.85, 3.92, 10.62], [2.04, 8.6, 10.58], [7.82, 8.71, 8.41], [3.69, 0.62, 9.78], [8.73, 5.11, 10.42], [6.32, 5.67, 1.22], [9.34, 0.19, 10.48], [8.15, 2.31, 5.69], [10.36, 5.58, 1.92], [10.3, 8.27, 7.28], [3.27, 9.57, 2.15], [6.19, 5.59, 5.93], [9.4, 2.75, 8.25], [0.21, 2.91, 1.84], [2.25, 9.97, 4.94], [1.35, 2.52, 6.96], [5.48, 2.51, 5.69], [6.93, 7.0, 9.88], [0.85, 5.05, 10.32]], "Zr": [[6.64, 0.63, 2.07], [0.19, 1.19, 0.56], [4.57, 6.33, 4.86], [2.82, 4.24, 10.08], [2.0, 5.99, 6.94], [4.38, 5.22, 1.93], [9.09, 1.07, 4.19]]}}, "density": {"method": "The volume that VASP's r²SCAN+rVV10 gave after the learned potential's quench.", "known_error": "It was 4% from the measured density (root mean square) in 45 oxide glasses and dense films.", "g_per_cm3": 7.27}, "thermal_conductivity": {"method": "Calculated by the harmonic theory of Allen and Feldman, in r²SCAN+rVV10 without spin, by our plane-wave PAW DFT code. That relaxed the cell's atoms again at its volume, to 0.003 eV/Å, and found its force constants by perturbation theory, at 500 eV and Γ. They were interpolated to 4×4×4 wavevectors, with the long-ranged forces of the Born charges. A mode's diffusivity sums its couplings to the others by the heat flux, and we gave that sum's delta function a Gaussian's standard deviation of 1.1 meV, which is four spacings of the lower half of the modes. The modes have Bose–Einstein statistics, and the structure is frozen at every temperature. Anharmonicity, the long free paths of sound waves, any electrons' heat and a film's interfaces are left out.", "known_error": "It usually reads low, and it failed its check on films. For about 55 bulk oxide glasses at room temperature, it gave a median 0.8 of the measured value, and 0.65 to 1.1 for eight in ten. About a quarter of those were measured as diffusivities, which we multiplied by our own heat capacities. For 19 oxide and nitride films the median was 0.8 too, but that range was 0.5 to 1.6, and it predicted the changes between one laboratory's films no better than assuming none. In–Zn and In–Ga–Zn oxides read 0.45 to 0.75, and no oxide of Hf or Zr could be checked. Other temperatures are nearly unchecked, and the cold values can be much lower still, as Si₃N₄'s was at 100 K.", "cautions": ["Some of these results are doubtful; see the notes after them."], "at_300_k_w_per_m_k": 0.864, "along_x_y_and_z_at_300_k_w_per_m_k": [0.812, 0.889, 0.891], "by_temperature_w_per_m_k": {"100 K": 0.414, "150 K": 0.58, "200 K": 0.706, "250 K": 0.798, "300 K": 0.864, "400 K": 0.948, "500 K": 0.995, "600 K": 1.02}, "notes_on_the_results": {"cautions": ["In this cell, some interpolated modes away from Γ are imaginary, and are left out."]}}, "dielectric_response": {"method": "Perturbation theory in r²SCAN+rVV10 by our DFT code, on a shifted 2×2×2 mesh, with the ions' part from the harmonic modes at Γ. One soft mode can dominate that part in a cell.", "known_error": "These weren't themselves checked against measurements. In 356 oxide cells both constants were a median 2% above those of a method in VASP, whose static constant erred by about 25% against measured oxides. That one was 1.6 to 1.8 times too high for five of nine films with much La or Zr, and only 0.4 to 0.6 of the four highest measured constants, those of Nb₂O₅, SrTa₂O₆, LaLuO₃ and a bismuth borate.", "electronic_dielectric_constant": 4.65, "static_dielectric_constant": 22.0, "mean_born_charges_e": {"Hf": 5.16, "Nb": 5.95, "O": -2.51, "Zr": 5.08}}, "notes_on_the_results": {"remarks": ["1 of the 6 melts showed Bragg peaks at first, and ended amorphous only when cooled again, faster."]}, "run_times": ["r²SCAN+rVV10 relaxation, perturbation theory with a field and Allen–Feldman sums in our DFT code (100 atoms): 646 s on 16 vCPUs (AMD EPYC)."]}